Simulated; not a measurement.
{"formula": "Ir2CuInB", "space_group": "P4/mmm", "property": "Bader charges", "method": {"name": "r²SCAN, with Bader's analysis of the density", "program": "our DFT code", "known_error": "In our tests on over 100 crystals, our DFT code's and VASP's mean charges of an element differed by 0.01 e in the median, and by about 0.3 e at most, in perchlorates, where our DFT code's match a calculation with all the electrons."}, "notes": ["A Bader charge is not an oxidation state: in a salt it's usually smaller, and in an alloy it also counts how the atoms share the space.", "Our own script averages the atoms' charges, and gives any maximum of the density on a bond between two like atoms of a non-metal or metalloid to those atoms.", "Electrons between the atoms, as in an electride, count as an atom's unless the density has a maximum there.", "The values leave out spin–orbit coupling."], "values": {"mean_charges_e": {"Ir": -0.59, "Cu": 0.32, "In": 0.95, "B": -0.08}, "mean_basin_volumes_Å3": {"Ir": 18.4, "Cu": 11.1, "In": 14.8, "B": 6.3}}, "structure": {"cell": {"a": 4.119, "c": 4.062}, "sites": [["Ir", "2e", 0, 0.5, 0.5], ["Cu", "1a", 0, 0, 0], ["In", "1c", 0.5, 0.5, 0], ["B", "1b", 0, 0, 0.5]], "relaxed_in": "r²SCAN", "starting_structure": "a calculated one from the Alexandria database"}, "ground_state": {"method": "r²SCAN", "program": "our DFT code", "energy_above_hull_meV_per_atom": 88, "magnetic_order": "none"}, "run_times": {"this_property": ["Our DFT code, r²SCAN single point with Bader charges (5 atoms, 1,296 k-points): 22 s on 4 vCPUs (AMD EPYC)."]}}